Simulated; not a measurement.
{"molecule": "SiPh", "what": "The cross section and rate for the ionisation of phenylsilicon by electrons, with its polarisability, in the gas", "formula": "C6H5Si", "ligands": {"Ph": "phenyl"}, "about": "Each species is calculated as one molecule in vacuum, in its lowest form found. Molecules are chosen to fill series, and some have never been made.", "series": ["The ions of MPh, in the gas", "The ions of SiX, in the gas", "The ions of SiHₙPh, in the gas", "The ions of SiMeₙPh, in the gas", "The ions of SiPhFₙ, in the gas", "The ions of SiPhClₙ, in the gas", "The ions of SiPh(OMe)ₙ, in the gas"], "method": {"structure": "The lowest form found of the neutral, a doublet, from starts that the learned potential OrbMol-v2 proposed. It was relaxed in ωB97X-D3(BJ), in PySCF.", "cross_section": "The binary-encounter-Bethe (BEB) model of Kim and Rudd (Phys. Rev. A 50, 3954), a formula with no fitted constant, on the binding and kinetic energies of Hartree–Fock orbitals from PySCF 2.15.1. Those are in def2-TZVP. The level with the largest share (96%) of the orbital that ωB97X-D3(BJ)'s ion lacks is moved to ωB97M-V's vertical ionisation energy, as is any that lies above that, and the others keep Hartree–Fock's energies, which are often too deep. The rates depend strongly on those levels, so they're rougher than the peak. It's the total over all the ions that a collision gives, but leaves out excitation followed by autoionisation. Orbitals of like energies are listed together. Atoms beyond Ne have that basis uncontracted, and SBKJC core potentials, after Huo and Kim (Chem. Phys. Lett. 319, 576). Ionisation from those cores is left out.", "on_G₀W₀'s_levels": "The same sum, on ωB97X-D3(BJ)'s orbitals in that basis, with their binding energies from PySCF's G₀W₀ (density-fitted, by analytic continuation), and with no level moved. Each estimates a band of the photoelectron spectrum, without spin–orbit coupling, though beyond about 20 eV a real band often breaks up into satellites. Levels that DFT puts deeper than 40 eV only keep DFT's energies, and are marked so. A level's make-up is Löwdin's, in the free atoms' orbitals. Each spin has levels of its own, which only roughly stand for the ion's multiplets.", "dipole_and_polarisability": "ωB97M-V without its VV10 term, in PySCF, with all electrons in x2c-TZVPPall and diffuse functions. The polarisability is the electronic part alone, from the dipole in small static fields."}, "checks_against_measurements": ["On 13 measured peak cross sections of main-group molecules (etchants, CO2 and halides of Si, Ga, Ge and Sn), BEB on Hartree–Fock's levels is off by a mean of 1.54 Å² (20.6%), and it misses the limits that were set beforehand (20% in values, 50% in their differences, and 85% of those with the right sign). Its mean signed error is -9.8%, and its largest is 3.71 Å². Its differences between related molecules are 38% off, and 10 of the 11 that are clearly not zero have the right sign. On those 13, BEB on G₀W₀'s levels is off by 22.7%, and misses the limits too. On 7 more (alcohols, oxides of nitrogen and C2H2), which are too few to judge, the two are off by 12.5% and 20.6%, or 16.1% and 19.5% with a rough value for SiMe4.", "The rates, and the cross sections away from the peak, aren't checked.", "On 240 measured photoelectron bands up to 20 eV, of 50 small closed-shell molecules with no metal (matched in order), G₀W₀ is off by a mean of 0.24 eV (1.6%) and at most 1.0 eV, which passes the limit of 3% that was set beforehand. On 58 measured first bands of closed shells, many with heavy atoms, G₀W₀ is off by a mean of 0.15 eV (1.3%) and at most 0.5 eV, which passes the limit of 3% that was set beforehand. Radicals' aren't checked.", "On 16 measured polarisabilities (of hydrides, halides, three metallocenes and OsO4), ωB97M-V is off by a mean of 0.31 Å³ (3.6%), which passes the limit of 6% that was set beforehand, as do its trends. It had no case like this one, so this counts as unchecked."], "vertical_ionisation_energy_eV": {"ωB97M-V": 6.57, "PBE0-D3(BJ)": 6.81, "r²SCAN-D4": 6.86, "B2GP-PLYP-D3(BJ)": 6.67, "CCSD(T)": 6.76}, "Hartree–Fock_orbitals_[binding_eV,kinetic_eV,electrons]": [[7.5, 12.9, 1, "moved to the ionisation energy"], [9.5, 19.1, 1], [9.5, 27.1, 4], [10.2, 24.0, 1], [13.6, 37.6, 2], [13.8, 32.2, 1], [13.9, 23.4, 2], [14.3, 33.0, 1], [16.1, 29.0, 1], [16.2, 32.5, 2], [16.7, 28.2, 1], [17.2, 39.4, 2], [17.6, 31.9, 2], [19.6, 24.3, 2], [22.6, 38.6, 4], [27.8, 42.1, 4], [31.6, 39.2, 2], [305.9, 435.9, 12]], "BEB_cross_section_Å²": {"8 eV": 0.44, "10 eV": 1.2, "12 eV": 2.64, "15 eV": 4.64, "20 eV": 8.0, "30 eV": 12.7, "50 eV": 16.1, "70 eV": 16.5, "100 eV": 15.7, "200 eV": 12.0, "500 eV": 6.91, "1000 eV": 4.15}, "its_peak": {"eV": 66, "Å²": 16.6}, "BEB_rate_coefficient_for_Maxwellian_electrons_m³_per_s": {"kT = 2 eV": {"value": 1.6e-15, "with_the_methods'_highest_and_lowest_ionisation_energies": [1.4e-15, 1.6e-15]}, "kT = 3 eV": {"value": 7.7e-15, "with_the_methods'_highest_and_lowest_ionisation_energies": [7.1e-15, 7.7e-15]}, "kT = 5 eV": {"value": 3.5e-14, "with_the_methods'_highest_and_lowest_ionisation_energies": [3.3e-14, 3.5e-14]}, "kT = 10 eV": {"value": 1.4e-13, "with_the_methods'_highest_and_lowest_ionisation_energies": [1.4e-13, 1.4e-13]}}, "on_G₀W₀'s_levels": {"G₀W₀_levels_[binding_eV,kinetic_eV,electrons,make-up]": [[7.0, 13.4, 1, "96% Si 3p"], [9.3, 22.9, 1, "36% Si 3p, 30% Si 3s"], [9.6, 29.1, 4, "96% C 2p"], [9.7, 25.7, 1, "34% Si 3p, 33% C 2p"], [12.4, 38.2, 2, "70% C 2p, 29% H 1s"], [12.8, 32.6, 1, "58% C 2p, 21% Si 3s"], [12.9, 24.8, 2, "94% C 2p"], [13.1, 33.4, 1, "58% C 2p, 21% H 1s"], [14.7, 28.6, 1, "65% C 2p"], [14.8, 33.4, 2, "72% C 2p, 24% H 1s"], [15.1, 29.6, 1, "59% C 2p, 20% H 1s"], [15.2, 39.6, 2, "95% C 2p"], [15.9, 31.6, 2, "34% C 2p, 31% H 1s"], [17.6, 24.3, 2, "62% C 2p, 22% H 1s"], [19.8, 39.1, 4, "52% C 2p, 30% C 2s"], [23.7, 42.9, 4, "60% C 2s, 28% C 2p"], [26.6, 39.7, 2, "72% C 2s"], [279.9, 435.4, 12, "99% C 1s", "DFT's"]], "BEB_cross_section_Å²": {"8 eV": 0.244, "10 eV": 0.949, "12 eV": 2.33, "15 eV": 4.59, "20 eV": 8.53, "30 eV": 13.9, "50 eV": 17.6, "70 eV": 18.0, "100 eV": 17.1, "200 eV": 13.1, "500 eV": 7.48, "1000 eV": 4.49}, "its_peak": {"eV": 65, "Å²": 18.1}, "BEB_rate_coefficient_for_Maxwellian_electrons_m³_per_s": {"kT = 2 eV": 1.3e-15, "kT = 3 eV": 7.2e-15, "kT = 5 eV": 3.5e-14, "kT = 10 eV": 1.5e-13}, "agreement": "Its first level, at 7.04 eV, is 7% above ωB97M-V's vertical ionisation energy. Its peak is 9% above that on Hartree–Fock's levels, and its rate at kT = 3 eV is 7% below theirs."}, "in_ωB97M-V": {"dipole_moment_D": 2.05, "mean_polarisability_Å³": 16.1}, "atoms_in_ωB97X-D3(BJ)_Å": "Si 0.000 0.000 0.000; C 1.283 -0.064 2.558; C 1.585 0.404 3.829; C 1.011 1.587 4.281; C 0.138 2.301 3.467; C -0.160 1.827 2.197; C 0.405 0.636 1.714; H 1.731 -0.989 2.207; H 2.265 -0.149 4.468; H 1.245 1.955 5.275; H -0.307 3.224 3.825; H -0.842 2.386 1.563", "run_times": ["ωB97X-D3(BJ) relaxations of a neutral species, with its vibrations, and its single points in four functionals and with spin–orbit coupling, and its ions at that structure, its Hartree–Fock orbitals and its dipole in small fields, in PySCF (12 atoms): 1,410 s on 8 vCPUs (AMD EPYC).", "ωB97X-D3(BJ) single points of a neutral and its cation, with the neutral's Hartree–Fock orbitals and G0W0 levels, in PySCF (12 atoms): 141 s on 4 vCPUs (AMD EPYC)."]}